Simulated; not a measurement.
{"formula": "La2BiN", "space_group": "P4/nmm", "property": "Bader charges", "method": {"name": "r²SCAN+rVV10, with Bader's analysis of the density", "program": "our DFT code", "known_error": "In our tests on over 100 crystals, our DFT code's and VASP's mean charges of an element differed by 0.01 e in the median, and by about 0.3 e at most, in perchlorates, where our DFT code's match a calculation with all the electrons."}, "notes": ["Sites are numbered by element in the order of the structure's list, and are given only where an element's atoms differ by 0.05 e or more.", "A Bader charge is not an oxidation state: in a salt it's usually smaller, and in an alloy it also counts how the atoms share the space.", "Our own script averages the atoms' charges, and gives any maximum of the density on a bond between two like atoms of a non-metal or metalloid to those atoms.", "Electrons between the atoms, as in an electride, count as an atom's unless the density has a maximum there.", "The values leave out spin–orbit coupling."], "caution": "The crystal's structure or ground state is in some doubt; see the notes after the results.", "values": {"mean_charges_e": {"La": 1.68, "Bi": -1.61, "N": -1.76}, "charges_of_unlike_sites_e": {"La1": 1.73, "La2": 1.64}, "mean_basin_volumes_Å3": {"La": 22.8, "Bi": 48.9, "N": 15.3}}, "structure": {"origin_choice": 2, "cell": {"a": 4.811, "c": 9.499}, "sites": [["La", "2a", 0.75, 0.25, 0], ["La", "2c", 0.25, 0.25, 0.3269], ["Bi", "2c", 0.25, 0.25, 0.6995], ["N", "2c", 0.25, 0.25, 0.0884]], "relaxed_in": "r²SCAN+rVV10", "starting_structure": "a calculated one from the Materials Project"}, "ground_state": {"method": "r²SCAN+rVV10", "program": "our DFT code", "energy_above_hull_meV_per_atom": 0, "magnetic_order": "none"}, "notes_on_the_results": {"notes": ["The remaining notes are on the crystal's structure and ground state.", "The ground state's bands, in r²SCAN+rVV10, touch or overlap only slightly, and that functional can close a real gap.", "Spin–orbit coupling takes the ground state's density of states at the Fermi level from 0.06 to 0.10 per eV per atom."]}, "run_times": {"this_property": ["Our DFT code, r²SCAN+rVV10 single point with Bader charges (8 atoms, 400 k-points): 15 s on 4 vCPUs (AMD EPYC)."]}}